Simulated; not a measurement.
{"material": "amorphous Si₀.₉Nb₀.₁O₂.₀₅ on Si", "family": "amorphous insulators on silicon, germanium and other cubic channels", "design": {"channel": "Si", "host": "Si", "guest": "Nb", "share": 0.1, "nitrogen": 0}, "what": "one periodic stack of amorphous Si₀.₉Nb₀.₁O₂.₀₅ and Si(001), with two interfaces", "formula": "Nb4O100Si125", "method": "A stack is periodic, with two abrupt interfaces on Si(001), and has no native oxide, interlayer, hydrogen or fixed charge. The insulator has just enough extra anions to take the electrons of the faces' cut bonds. The insulator was melted and quenched between the faces by the learned potential PET-MAD, with every mass set to 25 u, under restraints that keep the channel whole, its back bonds free of anions, the anions apart and the film unpolarised. Then r²SCAN relaxed it for up to about eight steps at one k-point, with the channel's inner planes held, and lined up the two sides by the potentials at their atoms. The insulator's edges are medians over 6 cells of the glass alone, which PET-MAD quenched and r²SCAN relaxed. They are from PBE0 with 1/ε∞ of exact exchange, in one snapshot of PET-MAD's zero-point and 300 K vibrations. The channel's edges are HSE06's at r²SCAN's lattice, with the valence edge raised as spin–orbit coupling raises r²SCAN's. The code is our DFT code, but for the channel's lattice and spin–orbit shift and the glass's ε∞, which are VASP's.", "check_against_measurements": {"summary": "This method failed its check, against internal photoemission from one group on 12 channels and photoemission from seven groups on silicon. Between channels, a change in the insulator's conduction edge over the channel's valence edge was 0.68 eV off (root mean square), where 0.5 was allowed and predicting no change gives 0.70. A change of insulator was 0.69 eV off for electrons, against 0.64, and 0.87 for holes, against 0.92. Without silica, both were about twice as far off as predicting no change. Against internal photoemission, the conduction edges of insulators other than silica lay 0.5 eV too low on silicon, on average, and 0.5 eV too high on germanium. Barriers for holes were 0.7 eV too high on average, and Al₂O₃'s and HfO₂'s on silicon 0.9 to 2.3 eV too high. Nine of the alloy channels weren't compared, SiGe among them. The channel's gap, which the barrier for electrons subtracts, is unchecked, as are the density, the permittivity and the bonds.", "properties": {}}, "caveats": ["The potential feels no long-range field, and it sets where the ions near the interface end up, and so the interface's dipole. Melting eight pairs again in r²SCAN moved their mean barriers by up to 0.7 eV, and the standard errors leave that out.", "A stack has a gap if r²SCAN gives it over 0.3 eV at its one k-point. The others are averaged in, and the mean is unsound if they are the majority.", "By our own rule, a cell is partly crystallised if its cations' strongest Bragg peak is over half a perfect crystal's. Glassy ones have 0.15 to 0.4 of it, and some lie between.", "The hybrid's gaps of these glasses can miss those of real films by about 2 eV either way. Silica's is 9.9 eV against a measured 8.9 (Afanas'ev and Stesmans, 2000)."], "against_photoemission": "This very pair wasn't compared. In the check's SiO₂ on Si, the insulator's conduction edge over the channel's valence edge is 0.11 eV below the median of 3 series of measurements (whose values span 0.2 eV), and the barrier for holes is 1.13 eV above the median of 5 series of measurements (whose values span 0.5 eV). This design may miss by another amount.", "this_stack": {"electron_barrier_ev": 1.549, "hole_barrier_ev": 5.941, "r2scan_gap_at_one_k_point_ev": 0.119}, "mean_of_all_stacks": {"electron_barrier_ev": 2.1, "hole_barrier_ev": 5.392, "percent_with_a_gap": 60.0}, "partly_crystallised": false, "strongest_bragg_peak_of_the_cations": 0.214, "mean_atom_of_the_channel_faces": {"bonds_to_insulator_anions": 2.062, "bonds_to_insulator_cations": 0.0, "bonds_along_the_face": 0.0, "share_with_under_four_bonds": 0.125}, "largest_force_left_ev_angstrom": 0.107, "quench_ps": 13.8, "structure_from_learned_potential": {"lattice_angstrom": [[10.88, 0.0, 0.0], [0.0, 10.88, 0.0], [0.0, 0.0, 32.235]], "sites_fractional": [["Si", 0.9774, 0.9728, 0.4203], ["Si", 0.2778, 0.2881, 0.4002], ["Si", 0.9902, 0.5509, 0.4409], ["Si", 0.2187, 0.7237, 0.4228], ["Si", 0.5436, 0.0252, 0.4329], ["Si", 0.723, 0.2403, 0.42], ["Si", 0.4648, 0.4853, 0.4269], ["Si", 0.7635, 0.7779, 0.4225], ["Si", 0.1037, 0.3905, 0.3816], ["Si", 0.3835, 0.1191, 0.3771], ["Si", 0.1198, 0.8683, 0.379], ["Si", 0.3682, 0.6256, 0.3816], ["Si", 0.619, 0.3886, 0.3821], ["Si", 0.8705, 0.1251, 0.3812], ["Si", 0.6203, 0.8854, 0.3807], ["Si", 0.8712, 0.6242, 0.3829], ["Si", 0.9998, 0.2495, 0.3387], ["Si", 0.2477, 0.9988, 0.3379], ["Si", 0.9955, 0.7449, 0.3374], ["Si", 0.2476, 0.4967, 0.3382], ["Si", 0.5023, 0.2557, 0.3373], ["Si", 0.7498, 0.0008, 0.3373], ["Si", 0.498, 0.751, 0.3397], ["Si", 0.7487, 0.5026, 0.3388], ["Si", 0.125, 0.125, 0.2953], ["Si", 0.375, 0.375, 0.2953], ["Si", 0.125, 0.625, 0.2953], ["Si", 0.375, 0.875, 0.2953], ["Si", 0.625, 0.125, 0.2953], ["Si", 0.875, 0.375, 0.2953], ["Si", 0.625, 0.625, 0.2953], ["Si", 0.875, 0.875, 0.2953], ["Si", 0.0, 0.0, 0.2531], ["Si", 0.25, 0.25, 0.2531], ["Si", 0.0, 0.5, 0.2531], ["Si", 0.25, 0.75, 0.2531], ["Si", 0.5, 0.0, 0.2531], ["Si", 0.75, 0.25, 0.2531], ["Si", 0.5, 0.5, 0.2531], ["Si", 0.75, 0.75, 0.2531], ["Si", 0.125, 0.375, 0.2109], ["Si", 0.375, 0.125, 0.2109], ["Si", 0.125, 0.875, 0.2109], ["Si", 0.375, 0.625, 0.2109], ["Si", 0.625, 0.375, 0.2109], ["Si", 0.875, 0.125, 0.2109], ["Si", 0.625, 0.875, 0.2109], ["Si", 0.875, 0.625, 0.2109], ["Si", 0.0, 0.25, 0.1688], ["Si", 0.25, 0.0, 0.1688], ["Si", 0.0, 0.75, 0.1688], ["Si", 0.25, 0.5, 0.1688], ["Si", 0.5, 0.25, 0.1688], ["Si", 0.75, 0.0, 0.1688], ["Si", 0.5, 0.75, 0.1688], ["Si", 0.75, 0.5, 0.1688], ["Si", 0.125, 0.125, 0.1266], ["Si", 0.375, 0.375, 0.1266], ["Si", 0.125, 0.625, 0.1266], ["Si", 0.375, 0.875, 0.1266], ["Si", 0.625, 0.125, 0.1266], ["Si", 0.875, 0.375, 0.1266], ["Si", 0.625, 0.625, 0.1266], ["Si", 0.875, 0.875, 0.1266], ["Si", 0.0081, 0.9917, 0.0842], ["Si", 0.2555, 0.2449, 0.0857], ["Si", 0.0046, 0.4972, 0.0832], ["Si", 0.2536, 0.7476, 0.0816], ["Si", 0.4994, 0.9972, 0.0846], ["Si", 0.7561, 0.2488, 0.0849], ["Si", 0.5035, 0.4994, 0.0841], ["Si", 0.76, 0.7425, 0.0853], ["Si", 0.1352, 0.3689, 0.0434], ["Si", 0.3811, 0.1263, 0.0421], ["Si", 0.1295, 0.8715, 0.0378], ["Si", 0.3833, 0.6228, 0.0391], ["Si", 0.6322, 0.3733, 0.0433], ["Si", 0.8943, 0.1282, 0.044], ["Si", 0.6286, 0.8646, 0.0463], ["Si", 0.884, 0.6234, 0.0398], ["Si", 0.0429, 0.2217, 0.0001], ["Si", 0.2469, 0.016, 0.9994], ["Si", 0.9847, 0.7651, 0.9949], ["Si", 0.2804, 0.4678, 0.0013], ["Si", 0.5011, 0.2604, 0.0008], ["Si", 0.7202, 0.0378, 0.0186], ["Si", 0.5495, 0.7125, 0.0014], ["Si", 0.7501, 0.4997, 0.9999], ["O", 0.1402, 0.1403, 0.8736], ["Si", 0.4709, 0.504, 0.5235], ["O", 0.142, 0.8592, 0.7716], ["O", 0.7696, 0.6155, 0.5527], ["Si", 0.2879, 0.4163, 0.8037], ["O", 0.9333, 0.7509, 0.673], ["Si", 0.5875, 0.8753, 0.9234], ["Si", 0.0273, 0.915, 0.5865], ["Si", 0.7107, 0.3715, 0.5576], ["O", 0.9468, 0.5254, 0.6079], ["O", 0.0267, 0.5258, 0.6863], ["O", 0.4043, 0.415, 0.7717], ["O", 0.0675, 0.0406, 0.5633], ["O", 0.2797, 0.7865, 0.4637], ["Si", 0.792, 0.1521, 0.8845], ["O", 0.6429, 0.9241, 0.768], ["Si", 0.2442, 0.3337, 0.5454], ["O", 0.5856, 0.0141, 0.942], ["O", 0.8238, 0.0738, 0.9272], ["Nb", 0.8741, 0.7022, 0.5251], ["O", 0.5394, 0.5266, 0.7146], ["O", 0.0266, 0.623, 0.5401], ["O", 0.9047, 0.3368, 0.7686], ["O", 0.1411, 0.8341, 0.6022], ["Si", 0.9736, 0.1757, 0.6469], ["O", 0.7506, 0.1716, 0.7312], ["Si", 0.3536, 0.9653, 0.9101], ["Si", 0.0332, 0.7638, 0.7859], ["Si", 0.0391, 0.6747, 0.6962], ["O", 0.291, 0.2845, 0.8286], ["O", 0.2929, 0.7851, 0.8287], ["Si", 0.2044, 0.7219, 0.6266], ["Si", 0.2467, 0.2366, 0.6326], ["O", 0.5307, 0.5968, 0.6353], ["Si", 0.9114, 0.9776, 0.8116], ["Si", 0.6738, 0.8708, 0.5875], ["O", 0.2233, 0.9266, 0.8904], ["O", 0.9875, 0.2813, 0.9585], ["O", 0.7988, 0.9489, 0.6931], ["O", 0.4748, 0.8331, 0.507], ["O", 0.8066, 0.4401, 0.9569], ["O", 0.6058, 0.1974, 0.6432], ["O", 0.216, 0.3709, 0.6545], ["Si", 0.7772, 0.3163, 0.7415], ["O", 0.4543, 0.6158, 0.5565], ["Si", 0.2717, 0.8946, 0.7941], ["O", 0.2991, 0.5402, 0.8314], ["O", 0.1867, 0.6475, 0.8923], ["O", 0.9879, 0.4219, 0.4679], ["O", 0.5273, 0.2498, 0.9502], ["O", 0.3634, 0.3718, 0.4312], ["Si", 0.2023, 0.1634, 0.8269], ["Nb", 0.1161, 0.0897, 0.51], ["O", 0.3476, 0.4236, 0.5282], ["O", 0.3813, 0.8837, 0.7603], ["O", 0.3581, 0.1692, 0.6561], ["O", 0.8452, 0.1682, 0.6213], ["O", 0.2559, 0.9731, 0.5138], ["Nb", 0.83, 0.4709, 0.6472], ["O", 0.5975, 0.1646, 0.4318], ["O", 0.6338, 0.9786, 0.4721], ["O", 0.7391, 0.5991, 0.6706], ["Si", 0.0547, 0.3196, 0.7685], ["O", 0.1677, 0.7185, 0.676], ["O", 0.6537, 0.3711, 0.7635], ["O", 0.4654, 0.8751, 0.8934], ["O", 0.5925, 0.4288, 0.5359], ["O", 0.7649, 0.8135, 0.6221], ["O", 0.908, 0.0332, 0.7656], ["Si", 0.901, 0.3237, 0.4919], ["O", 0.1464, 0.4271, 0.7856], ["O", 0.0999, 0.3117, 0.7208], ["O", 0.7856, 0.288, 0.4628], ["O", 0.1393, 0.1147, 0.9844], ["O", 0.8846, 0.8667, 0.9742], ["Si", 0.1126, 0.58, 0.9293], ["O", 0.2743, 0.0375, 0.8118], ["O", 0.0843, 0.6718, 0.8213], ["O", 0.219, 0.2298, 0.5102], ["O", 0.8399, 0.384, 0.5334], ["Si", 0.8576, 0.9277, 0.9286], ["O", 0.7251, 0.4151, 0.6069], ["O", 0.6698, 0.014, 0.5967], ["O", 0.8572, 0.287, 0.8912], ["O", 0.0091, 0.4806, 0.9132], ["O", 0.5167, 0.0458, 0.6992], ["O", 0.9921, 0.9293, 0.9066], ["Si", 0.5212, 0.4001, 0.7405], ["O", 0.9557, 0.9556, 0.6295], ["Si", 0.6195, 0.8509, 0.496], ["Si", 0.4953, 0.1762, 0.6763], ["Si", 0.4692, 0.6849, 0.6005], ["Si", 0.2185, 0.6615, 0.8433], ["O", 0.6908, 0.7461, 0.4681], ["Si", 0.9132, 0.3741, 0.9286], ["Si", 0.5403, 0.1401, 0.9179], ["O", 0.2925, 0.2606, 0.5861], ["O", 0.9789, 0.2037, 0.5046], ["Si", 0.0975, 0.9957, 0.8786], ["O", 0.0115, 0.6824, 0.7446], ["O", 0.407, 0.9971, 0.4529], ["O", 0.6439, 0.1709, 0.8829], ["O", 0.0589, 0.0138, 0.4611], ["O", 0.7337, 0.8557, 0.9103], ["O", 0.9044, 0.6394, 0.4712], ["O", 0.8724, 0.8758, 0.4373], ["Si", 0.592, 0.6211, 0.6803], ["O", 0.3238, 0.9587, 0.9601], ["O", 0.5404, 0.7778, 0.9569], ["Si", 0.065, 0.533, 0.5768], ["O", 0.4857, 0.5379, 0.4744], ["O", 0.6452, 0.6029, 0.9899], ["O", 0.1252, 0.618, 0.4408], ["O", 0.9044, 0.8282, 0.802], ["O", 0.959, 0.1212, 0.6931], ["O", 0.4053, 0.103, 0.8992], ["O", 0.0475, 0.9745, 0.8323], ["Si", 0.8497, 0.0645, 0.7213], ["Si", 0.7009, 0.1534, 0.6074], ["O", 0.6814, 0.227, 0.5648], ["O", 0.494, 0.2884, 0.709], ["O", 0.1182, 0.1567, 0.6339], ["O", 0.6288, 0.145, 0.0085], ["O", 0.7931, 0.3803, 0.6964], ["O", 0.5432, 0.8106, 0.5944], ["O", 0.092, 0.1977, 0.7943], ["O", 0.1184, 0.4042, 0.559], ["O", 0.3853, 0.3667, 0.9936], ["O", 0.9788, 0.3299, 0.6513], ["O", 0.8322, 0.0651, 0.8444], ["Nb", 0.532, 0.9005, 0.731], ["Si", 0.0898, 0.391, 0.6795], ["O", 0.213, 0.5115, 0.9583], ["Si", 0.3527, 0.8976, 0.4856], ["O", 0.3482, 0.7377, 0.6228], ["O", 0.5708, 0.7584, 0.6978], ["O", 0.0446, 0.6857, 0.957], ["Si", 0.8604, 0.868, 0.6555], ["O", 0.9386, 0.846, 0.5549], ["O", 0.7061, 0.8481, 0.538], ["O", 0.1716, 0.5917, 0.6056]]}, "structure_after_r2scan": {"lattice_angstrom": [[10.88, 0.0, 0.0], [0.0, 10.88, 0.0], [0.0, 0.0, 32.235]], "sites_fractional": [["Si", 0.975, 0.9759, 0.4177], ["Si", 0.2753, 0.2868, 0.4006], ["Si", 0.988, 0.5482, 0.4387], ["Si", 0.2146, 0.725, 0.4218], ["Si", 0.5315, 0.0308, 0.4287], ["Si", 0.7199, 0.2421, 0.4184], ["Si", 0.4624, 0.4858, 0.4248], ["Si", 0.763, 0.7809, 0.4223], ["Si", 0.1021, 0.3903, 0.3818], ["Si", 0.3825, 0.12, 0.3768], ["Si", 0.1189, 0.87, 0.378], ["Si", 0.365, 0.6274, 0.3809], ["Si", 0.6183, 0.391, 0.381], ["Si", 0.8674, 0.1277, 0.3802], ["Si", 0.618, 0.8849, 0.3814], ["Si", 0.8676, 0.6258, 0.383], ["Si", 0.9995, 0.25, 0.3381], ["Si", 0.2483, 0.9989, 0.3372], ["Si", 0.9943, 0.7445, 0.3372], ["Si", 0.2465, 0.4962, 0.3379], ["Si", 0.5017, 0.2565, 0.3368], ["Si", 0.7481, 0.9991, 0.3373], ["Si", 0.4981, 0.7511, 0.3393], ["Si", 0.7494, 0.5035, 0.338], ["Si", 0.125, 0.125, 0.2953], ["Si", 0.375, 0.375, 0.2953], ["Si", 0.125, 0.625, 0.2953], ["Si", 0.375, 0.875, 0.2953], ["Si", 0.625, 0.125, 0.2953], ["Si", 0.875, 0.375, 0.2953], ["Si", 0.625, 0.625, 0.2953], ["Si", 0.875, 0.875, 0.2953], ["Si", 0.0, 0.0, 0.2531], ["Si", 0.25, 0.25, 0.2531], ["Si", 0.0, 0.5, 0.2531], ["Si", 0.25, 0.75, 0.2531], ["Si", 0.5, 0.0, 0.2531], ["Si", 0.75, 0.25, 0.2531], ["Si", 0.5, 0.5, 0.2531], ["Si", 0.75, 0.75, 0.2531], ["Si", 0.125, 0.375, 0.2109], ["Si", 0.375, 0.125, 0.2109], ["Si", 0.125, 0.875, 0.2109], ["Si", 0.375, 0.625, 0.2109], ["Si", 0.625, 0.375, 0.2109], ["Si", 0.875, 0.125, 0.2109], ["Si", 0.625, 0.875, 0.2109], ["Si", 0.875, 0.625, 0.2109], ["Si", 0.0, 0.25, 0.1688], ["Si", 0.25, 0.0, 0.1688], ["Si", 0.0, 0.75, 0.1688], ["Si", 0.25, 0.5, 0.1688], ["Si", 0.5, 0.25, 0.1688], ["Si", 0.75, 0.0, 0.1688], ["Si", 0.5, 0.75, 0.1688], ["Si", 0.75, 0.5, 0.1688], ["Si", 0.125, 0.125, 0.1266], ["Si", 0.375, 0.375, 0.1266], ["Si", 0.125, 0.625, 0.1266], ["Si", 0.375, 0.875, 0.1266], ["Si", 0.625, 0.125, 0.1266], ["Si", 0.875, 0.375, 0.1266], ["Si", 0.625, 0.625, 0.1266], ["Si", 0.875, 0.875, 0.1266], ["Si", 0.0065, 0.9924, 0.0844], ["Si", 0.2543, 0.2456, 0.0853], ["Si", 0.0033, 0.4976, 0.0833], ["Si", 0.252, 0.7482, 0.0817], ["Si", 0.4977, 0.9981, 0.0844], ["Si", 0.7535, 0.2509, 0.0849], ["Si", 0.5018, 0.5004, 0.0842], ["Si", 0.7576, 0.7444, 0.0853], ["Si", 0.1321, 0.3696, 0.0431], ["Si", 0.379, 0.1262, 0.0412], ["Si", 0.1255, 0.8706, 0.0377], ["Si", 0.3792, 0.6222, 0.039], ["Si", 0.6272, 0.3729, 0.043], ["Si", 0.8913, 0.1283, 0.0446], ["Si", 0.6255, 0.8643, 0.0454], ["Si", 0.8792, 0.6213, 0.0402], ["Si", 0.0381, 0.2214, 0.0008], ["Si", 0.2408, 0.017, 1.0], ["Si", 0.979, 0.7621, 0.9958], ["Si", 0.2764, 0.4678, 0.0007], ["Si", 0.4963, 0.262, 0.9994], ["Si", 0.7159, 0.0408, 0.0193], ["Si", 0.5442, 0.7113, 0.0016], ["Si", 0.743, 0.5008, 0.0003], ["O", 0.1239, 0.1355, 0.873], ["Si", 0.462, 0.5005, 0.5213], ["O", 0.1289, 0.8563, 0.7702], ["O", 0.7514, 0.6188, 0.5489], ["Si", 0.2713, 0.4117, 0.8032], ["O", 0.9225, 0.7427, 0.6693], ["Si", 0.5753, 0.8728, 0.924], ["Si", 0.0146, 0.9134, 0.5838], ["Si", 0.6989, 0.3657, 0.5563], ["O", 0.9316, 0.5171, 0.6063], ["O", 0.014, 0.5213, 0.6852], ["O", 0.387, 0.409, 0.7708], ["O", 0.0583, 0.0392, 0.5617], ["O", 0.2771, 0.7884, 0.4624], ["Si", 0.7835, 0.1483, 0.8854], ["O", 0.6312, 0.919, 0.7635], ["Si", 0.2306, 0.3347, 0.5427], ["O", 0.5731, 0.0122, 0.9416], ["O", 0.8145, 0.0685, 0.9275], ["Nb", 0.856, 0.7048, 0.5211], ["O", 0.5205, 0.5109, 0.7117], ["O", 0.0062, 0.6229, 0.5389], ["O", 0.8886, 0.3305, 0.7675], ["O", 0.1256, 0.8293, 0.6001], ["Si", 0.9589, 0.1693, 0.6467], ["O", 0.7378, 0.1638, 0.7296], ["Si", 0.3444, 0.9643, 0.91], ["Si", 0.0198, 0.7608, 0.7845], ["Si", 0.0278, 0.6704, 0.6941], ["O", 0.2747, 0.2805, 0.8281], ["O", 0.2772, 0.7812, 0.828], ["Si", 0.1898, 0.7172, 0.6239], ["Si", 0.2306, 0.2335, 0.6305], ["O", 0.5091, 0.5871, 0.6341], ["Si", 0.901, 0.9733, 0.812], ["Si", 0.6594, 0.8708, 0.5876], ["O", 0.2144, 0.9252, 0.8899], ["O", 0.9796, 0.278, 0.9589], ["O", 0.7925, 0.9403, 0.6927], ["O", 0.469, 0.8378, 0.5065], ["O", 0.7977, 0.4378, 0.9573], ["O", 0.5898, 0.2008, 0.6433], ["O", 0.2003, 0.3662, 0.6534], ["Si", 0.7615, 0.309, 0.7402], ["O", 0.4474, 0.6127, 0.5541], ["Si", 0.2567, 0.8918, 0.794], ["O", 0.2835, 0.5368, 0.8299], ["O", 0.1709, 0.644, 0.8912], ["O", 0.9845, 0.4229, 0.4681], ["O", 0.5192, 0.2498, 0.9483], ["O", 0.3635, 0.3712, 0.4301], ["Si", 0.1864, 0.1593, 0.8269], ["Nb", 0.1085, 0.0899, 0.5082], ["O", 0.3355, 0.4249, 0.5265], ["O", 0.3679, 0.8819, 0.7604], ["O", 0.3437, 0.1654, 0.6528], ["O", 0.8286, 0.1616, 0.6223], ["O", 0.2485, 0.974, 0.5132], ["Nb", 0.8153, 0.4672, 0.6462], ["O", 0.595, 0.168, 0.4304], ["O", 0.6248, 0.9833, 0.4691], ["O", 0.7191, 0.594, 0.669], ["Si", 0.0387, 0.3141, 0.7681], ["O", 0.1568, 0.7131, 0.6738], ["O", 0.6364, 0.3609, 0.7622], ["O", 0.4554, 0.8735, 0.8928], ["O", 0.5798, 0.4201, 0.5344], ["O", 0.7544, 0.8122, 0.6206], ["O", 0.8962, 0.0289, 0.7658], ["Si", 0.8951, 0.3252, 0.4912], ["O", 0.1301, 0.4222, 0.7849], ["O", 0.0847, 0.3074, 0.7203], ["O", 0.7815, 0.2926, 0.461], ["O", 0.1353, 0.1165, 0.9838], ["O", 0.8775, 0.8615, 0.9747], ["Si", 0.1027, 0.5772, 0.9299], ["O", 0.2591, 0.0351, 0.8107], ["O", 0.071, 0.6665, 0.8189], ["O", 0.2102, 0.2313, 0.5071], ["O", 0.8283, 0.3812, 0.5328], ["Si", 0.847, 0.9221, 0.9296], ["O", 0.7106, 0.4124, 0.6055], ["O", 0.6468, 0.0118, 0.5997], ["O", 0.8482, 0.2834, 0.8921], ["O", 0.9999, 0.4772, 0.9137], ["O", 0.4997, 0.0337, 0.6945], ["O", 0.9805, 0.9236, 0.9066], ["Si", 0.503, 0.3886, 0.7398], ["O", 0.9444, 0.9532, 0.6275], ["Si", 0.6127, 0.8608, 0.4952], ["Si", 0.4779, 0.1689, 0.6749], ["Si", 0.4561, 0.6787, 0.5986], ["Si", 0.2029, 0.6575, 0.8426], ["O", 0.6944, 0.7549, 0.4699], ["Si", 0.9042, 0.371, 0.9298], ["Si", 0.5305, 0.1378, 0.9171], ["O", 0.2737, 0.2603, 0.5839], ["O", 0.9701, 0.2035, 0.5043], ["Si", 0.0859, 0.9899, 0.8791], ["O", 0.9984, 0.683, 0.7423], ["O", 0.3992, 0.0011, 0.4525], ["O", 0.6355, 0.1649, 0.882], ["O", 0.0584, 0.021, 0.4578], ["O", 0.7221, 0.8518, 0.9113], ["O", 0.8963, 0.6358, 0.4688], ["O", 0.8729, 0.8787, 0.4363], ["Si", 0.5718, 0.6103, 0.679], ["O", 0.3143, 0.9598, 0.9597], ["O", 0.5244, 0.7762, 0.957], ["Si", 0.0476, 0.5306, 0.5741], ["O", 0.4821, 0.5369, 0.4728], ["O", 0.6416, 0.6052, 0.9875], ["O", 0.1206, 0.6213, 0.4406], ["O", 0.8913, 0.8246, 0.8009], ["O", 0.9477, 0.1146, 0.693], ["O", 0.3957, 0.1014, 0.8977], ["O", 0.037, 0.9649, 0.8326], ["Si", 0.8387, 0.0572, 0.7212], ["Si", 0.6845, 0.1509, 0.6081], ["O", 0.6707, 0.2213, 0.5646], ["O", 0.4717, 0.2728, 0.7104], ["O", 0.1029, 0.1528, 0.6328], ["O", 0.6291, 0.1476, 0.0049], ["O", 0.7772, 0.3757, 0.6958], ["O", 0.5337, 0.8022, 0.5946], ["O", 0.0762, 0.1928, 0.794], ["O", 0.1031, 0.4037, 0.5553], ["O", 0.3817, 0.3686, 0.9912], ["O", 0.9629, 0.3237, 0.651], ["O", 0.8249, 0.0625, 0.8446], ["Nb", 0.5144, 0.8931, 0.7291], ["Si", 0.0745, 0.3854, 0.6787], ["O", 0.2069, 0.5116, 0.9578], ["Si", 0.3467, 0.9009, 0.4847], ["O", 0.333, 0.7338, 0.6186], ["O", 0.5469, 0.7462, 0.6976], ["O", 0.036, 0.6847, 0.9567], ["Si", 0.8515, 0.8638, 0.6538], ["O", 0.9266, 0.8468, 0.5515], ["O", 0.6934, 0.8603, 0.5383], ["O", 0.1548, 0.5875, 0.6032]]}, "definitions": "The barrier for holes is the channel's valence edge less the insulator's, and that for electrons is the insulator's conduction edge less the channel's. By our own rule, the glass's valence edge passes over one filled level for every 20 anions, which in oxides usually puts it 0.2 to 0.7 eV under the highest, and with nitrogen can put it further. Its conduction edge passes over up to as many empty levels that are spread over fewer than ten atoms.", "run_times": ["r²SCAN and HSE06 on the channel's crystal in our DFT code (8 atoms): 26 s on 16 vCPUs (Intel Xeon).", "melt, quench and vibrations of the glass with PET-MAD, 6 runs (113 atoms): 2,603 to 3,051 s each on 4 vCPUs (AMD EPYC).", "r²SCAN relaxation of the glass in our DFT code, 6 runs (113 atoms): 96 to 999 s each on 16 vCPUs (AMD EPYC, Intel Xeon).", "levels of the glass in our DFT code, once with HSE06 and twice with dielectric-dependent PBE0, 6 runs (113 atoms): 192 to 512 s each on 16 vCPUs (AMD EPYC, Intel Xeon).", "melt and quench of the insulator on the channel with PET-MAD, 10 runs (229 atoms): 952 to 2,413 s each on 16 vCPUs (AMD EPYC).", "r²SCAN relaxation of the stack in our DFT code, 10 runs (229 atoms): 85 to 433 s each on 16 vCPUs (AMD EPYC, Intel Xeon)."]}